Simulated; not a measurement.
{"formula": "V3C2", "space_group": "R-3c", "property": "Bader charges", "method": {"name": "r²SCAN, with Bader's analysis of the density", "program": "our DFT code", "known_error": "In our tests on over 100 crystals, our DFT code's and VASP's mean charges of an element differed by 0.01 e in the median, and by about 0.3 e at most, in perchlorates, where our DFT code's match a calculation with all the electrons."}, "notes": ["A Bader charge is not an oxidation state: in a salt it's usually smaller, and in an alloy it also counts how the atoms share the space.", "Our own script averages the atoms' charges, and gives any maximum of the density on a bond between two like atoms of a non-metal or metalloid to those atoms.", "Electrons between the atoms, as in an electride, count as an atom's unless the density has a maximum there."], "caution": "The crystal's structure or ground state is in some doubt; see the notes after the results.", "structure": {"cell": {"a": 5.06, "c": 13.755}, "sites": [["V", "18e", 0.321, 0, 0.25], ["C", "12c", 0, 0, 0.157]], "relaxed_in": "r²SCAN", "starting_structure": "a calculated one from the Alexandria database"}, "values": {"mean_charges_e": {"V": 1.24, "C": -1.86}, "mean_basin_volumes_Å3": {"V": 9.6, "C": 11.1}}, "ground_state": {"method": "r²SCAN", "program": "our DFT code", "energy_above_hull_meV_per_atom": 53, "magnetic_order": "none"}, "notes_on_the_results": {"notes": ["The remaining notes are on the crystal's structure and ground state.", "Another structure of this formula, one built by analogy with a form of Cr₃C₂, in space group Cmcm, lies 26 meV per atom below the crystal."]}, "run_times": {"this_property": ["Our DFT code, r²SCAN single point with Bader charges (10 atoms, 1,024 k-points): 25 s on 4 vCPUs (AMD EPYC)."]}}